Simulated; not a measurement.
{"formula": "NiFe2O4", "space_group": "Imma", "property": "the electronic and static permittivities, Born charges and optical vibrations at Γ", "method": {"name": "the dielectric response, starting from the crystal as relaxed in HSE06", "program": "our DFT code", "run_in": "HSE06", "as_run": ["Our DFT code calculated the response to a field and the vibrations at Γ by perturbation theory in HSE06, for the relaxed crystal, in its magnetic order. The force constants come from a coarser k-mesh than usual, on which soft polar vibrations come out too soft."], "by_quantity": ["birefringence: HSE06, of the electrons alone, at long wavelengths; in size", "refractive index: HSE06, of the electrons alone, at long wavelengths"], "in_general": "Perturbation theory gives the electronic permittivity and, except in most magnets, the Born charges. Where it can't take the ground state's functional, another stands in. Harmonic vibrations give the ions' part. Against measurements, r²SCAN's electronic permittivity was typically 5% off (HSE06's 2%), at worst 31% high or 66% low, and the top frequency 3%. Across 120 crystals, r²SCAN's static permittivity was typically 4% off below 20, and 21% above. Our DFT code gives the electrons' response and force constants. A repeat uses VASP. Our own scripts take slopes where runs give only forces or Berry phases, impose symmetry and sum rules, find the modes, and apply Gonze and Lee's formulas.", "caveats": ["The real crystal is a cubic inverse spinel, with Ni and Fe mixed on the octahedral sites. This is an ordered model of it, in Imma, whose a and b axes lie at 45° to the cube's."]}, "notes": ["Our DFT code calculated the response to a field and the vibrations at Γ by perturbation theory in HSE06, for the relaxed crystal, in its magnetic order. The force constants come from a coarser k-mesh than usual, on which soft polar vibrations come out too soft."], "structure": {"cell": {"a": 5.915, "b": 5.893, "c": 8.304}, "sites": [["Ni", "4a", 0, 0, 0], ["Fe", "4c", 0.25, 0.25, 0.25], ["Fe", "4e", 0, 0.25, 0.6209], ["O", "8h", 0, 0.0145, 0.2488], ["O", "8i", 0.2417, 0.25, 0.0096]], "relaxed_in": "HSE06", "starting_structure": "a calculated one from the Materials Project"}, "values": {"electronic_permittivity": 5.34, "static_permittivity": 14.1, "refractive_index": 2.311, "birefringence": 0.06, "lowest_optical_vibration_at_Γ_in_cm⁻¹": 146, "highest_vibration_at_Γ_without_the_longitudinal_shift_in_cm⁻¹": 716, "highest_vibration_at_Γ_with_the_longitudinal_shift_in_cm⁻¹": 716}, "notes_on_the_results": {"notes": ["Electronic permittivity ε∞, with the ions held: 5.45 along a, 5.17 along b and 5.41 along c, with a mean of 5.34. Well below the gap and above the vibrations, the mean gives a refractive index of 2.311, and the birefringence is 0.060.", "Born charges in e, as means over directions: Ni +1.95 (principal values +1.64, +2.10 and +2.11), Fe1 +3.85 (principal values +3.39, +3.96 and +4.21), Fe2 +3.34, O1 −2.36 (principal values −3.17, −2.16 and −1.74), O2 −2.21 (principal values −3.15, −1.91 and −1.58).", "Static permittivity, with the ions free and the cell held: 16.5 along a, 12.5 along b and 13.3 along c, with a mean of 14.1. Of the 8.75 that the ions add to the mean, 1.90 comes from the vibration at 325 cm⁻¹ (kinetic energy 58% O, 29% Ni and 13% Fe), 1.51 from that at 365 cm⁻¹ (65% O, 19% Ni and 17% Fe) and 1.26 from that at 368 cm⁻¹ (67% O, 18% Fe and 16% Ni). The lowest vibration that adds 0.1 or more is at 149 cm⁻¹ (67% Fe and 26% Ni), and adds 0.35. The polar vibrations' mean frequency, weighted by what each adds and taken over inverse squares, is 303 cm⁻¹.", "Optical vibrations at Γ, without the longitudinal shift, run from 146 to 716 cm⁻¹, and number 39. The lowest one's kinetic energy is 74% Fe and 20% Ni, and the highest one's 100% O. With the field that a long polar wave brings, the polar vibrations reach 712 cm⁻¹ at most, so the highest frequency is still the 716 of one that isn't polar."]}, "run_times": {"this_calculation": ["Our DFT code, HSE06 DFPT Γ-point phonons with their ground state (14 atoms, 3×3×3 k-mesh, spin-polarised): 18 min on 16 vCPUs (AMD EPYC).", "Our DFT code, HSE06 single point (14 atoms, 4×4×4 k-mesh, spin-polarised): 3.6 min on 16 vCPUs (AMD EPYC).", "Our DFT code, HSE06 DFPT permittivity and Born charges with their ground state (14 atoms, 4×4×4 k-mesh, spin-polarised): 9.8 min on 32 vCPUs (Intel Xeon).", "Together these used 11 vCPU-hours."]}}